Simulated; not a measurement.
{"formula": "Ca3Zn4Sn4", "space_group": "Immm", "property": "plasma frequency and Fermi velocity", "method": {"name": "r²SCAN", "program": "The DFT code and BoltzTraP2 26.3.1", "known_error": "In our tests on 28 metals, its plasma frequencies missed the measured ones by 13% in the median and were mostly too high, most of all in the magnets Fe and FeSn, at 1.7 and 2.6 times the measured."}, "notes": ["The sums over the Fermi surface are at 300 K, without spin–orbit coupling. The plasma frequency is Drude's, unscreened. All electrons are taken to have one mean free path λ, which isn't calculated. Correlations that make electrons heavier are left out.", "The remaining notes are on the crystal's structure and ground state.", "r²SCAN puts grey tin, the reference for Sn, about 0.1 eV per atom too far below white tin, the metal (against the real difference in Mehl et al., arXiv:2010.07168). So a metal's formation energy can be about 0.1 eV too high for each Sn atom, as our fit to measured intermetallics also finds, with a wide scatter. That changes its energy above the hull only where elemental Sn is a competing phase."], "caution": "Some of these results are doubtful; see the notes after them.", "structure": {"cell": {"a": 4.773, "b": 7.024, "c": 15.218}, "sites": [["Ca", "2a", 0, 0, 0], ["Ca", "4j", 0.5, 0, 0.3744], ["Zn", "8l", 0, 0.3137, 0.332], ["Sn", "4h", 0, 0.2007, 0.5], ["Sn", "4i", 0, 0, 0.2201]], "relaxed_in": "r²SCAN", "starting_structure": "a calculated one from the Alexandria database"}, "values": {"plasma_frequency_eV": 2.59, "rms_fermi_velocity_1e5_m_per_s": 6.2, "resistivity_times_mean_free_path_1e-16_ohm_m2": 50.5, "lowest_plasma_frequency_eV": 1.81, "highest_plasma_frequency_eV": 3.67, "resistivity_times_mean_free_path_along_best_axis_1e-16_ohm_m2": 27.6, "resistivity_times_mean_free_path_along_worst_axis_1e-16_ohm_m2": 89.5}, "ground_state": {"method": "r²SCAN", "program": "dft", "energy_above_hull_meV_per_atom": 32, "magnetic_order": "none"}, "notes_on_the_results": {"notes": ["The plasma frequency is 3.67 eV along a, 1.82 along c and 1.81 along b, with a root mean square of 2.59. On their own k-mesh, these sums have 0.15 states per eV and atom at the Fermi level.", "The resistivity times λ is 27.6 × 10⁻¹⁶ Ω m² along a, 83.0 along b and 89.5 along c, with a harmonic mean of 50.5.", "A check of the slopes at some points suggests that the interpolation makes the plasma frequency about 4% too low."]}, "run_times": {"this_property": ["r²SCAN single point with band energies, 20 runs (11 atoms, 200 k-points): from 11 s (bands at 65 k-points) to 90 s (bands at 2,428 k-points) on 16 vCPUs (AMD EPYC), summing to 15 min.", "BoltzTraP2, band interpolation and Boltzmann transport, 5 runs (11 atoms, 6 bands): from 5 s (65 irreducible k-points) to 31 s (2,428 irreducible k-points) on 4 vCPUs (AMD EPYC), summing to 60 s.", "BoltzTraP2, band interpolation and Boltzmann transport, 2 runs (11 atoms, 6 bands): 2.5 min (7,201 irreducible k-points) and 15 min (14,690 irreducible k-points) on 32 vCPUs (Intel Xeon).", "Together these used 14 vCPU-hours."]}}